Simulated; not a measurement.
{"material": "Cr(110) on Al-ended LiAlO₂(101) (γ-LiAlO₂ structure)", "family": "metal films on oxides and halides", "design": {"metal": "Cr(110)", "substrate": "LiAlO2(101):Al"}, "interface": "Cr(110) on Al-ended LiAlO₂(101) (γ-LiAlO₂ structure)", "metal_structure": "bcc", "model": "A clean film on a clean face, at 0 K. It is strained to a common cell with at least six of its atoms to a layer, and never to a smaller one or a multiple of that, even where the two lattices match, so it usually meets the face at many different sites. The work of adhesion is the work to part them, or twice the metal's surface energy if that is less. The contact angle follows from it by the Young–Dupré equation.", "method": "r²SCAN+rVV10 with PAW at 450 eV, in our DFT code. The learned potential PET-MAD searched for the face's reconstruction and the film's placing, and DFT relaxed the lowest that it found, with the ceramic's lower half held and the film's outer layers rigid. There is no dipole correction. Each material's crystal and surface energy, and an insulator's band edges, were calculated once beforehand, and aren't among this design's timed runs.", "check_against_measurements": {"summary": "The work of adhesion was compared with published wetting, mostly read at second hand (Harding 1970, Ogino 1973, Li 1992, Gladkikh 2015, and others). Nearly all is of liquid drops, whose works were divided by 0.78, the median ratio of the liquids' measured tensions to the calculated surface energies. On 46 pairs, changes were 0.73 J/m² off, against 0.84 for predicting none, but changes of substrate alone were no better than predicting none, and Fe, Co and Ni on silica came out about 1 J/m² too low. So the least change is supported only for a change of metal. A single contact angle, fitted to all pairs, does better, at 0.60. Pairs that reacted in the laboratory were left out, though some are allowed here, such as Ti on MgO. The angle was not scored, and the height and the barrier are unchecked. Three pairs that were found later, on Y₂O₃ and BaTiO₃, were missed by 0.4 to 0.6 J/m², and leave those figures nearly as they are. Only 16 of the listed crystals were compared, so the rest are unchecked, as are films of Sb, Bi and compounds.", "properties": {"work of adhesion": {"bar": "missed, with an error in a change of 0.73 J/m² where at most 0.45 was allowed, and 73% of signs right where 80% were needed", "least_change_taken_as_resolved": "0.8 J/m²"}}, "failed": {"a work of adhesion's change between two substrates": "an error in a change of 0.68 J/m², against a bar of 0.45 and 0.60 for predicting no change"}}, "warnings": ["This face's ending names its highest atoms, or an ionic crystal's highest cation, which needn't make up its whole outer plane.", "This method makes chromium far too magnetic, with 2.4 to 2.8 μB inside test films and a lattice constant of 2.945 Å in our DFT code, and 2.7 μB and 2.950 Å for the crystal in VASP, against a measured 0.62 μB and 2.884 Å (as quoted by Harris-Lee et al. 2021, arXiv:2103.02532). Held nonmagnetic, in cells of other strains, its surface energy was a quarter higher, and its work to part about 0.1 J/m² higher on three oxides and 1.0 higher on one nitride. So its values needn't be real chromium's.", "The pair was screened for reactions by a potential with no spin, which can miss this metal's."], "work_of_adhesion_J_per_m2": 1.95, "work_to_part_J_per_m2": 1.95, "work_to_part_before_sides_relax_J_per_m2": 3.25, "work_to_part_by_PET_MAD_J_per_m2": 1.76, "given_back_as_sides_relax_J_per_m2": {"film": 0.22, "ceramic": 1.08}, "contact_angle_degrees": 112, "metal_surface_energy_J_per_m2": 3.13, "ceramic_surface_energy_mean_of_both_faces_J_per_m2": 1.73, "first_layer_above_highest_ceramic_atom_angstrom": 1.45, "first_layer_to_nearest_ceramic_atom": {"Cr–O": {"least_angstrom": 2.04, "mean_angstrom": 2.49, "film_atoms": 20, "film_atoms_near_the_least": 14, "near_means_within_angstrom": 0.35}, "Cr–Al": {"least_angstrom": 2.42, "mean_angstrom": 2.81, "film_atoms": 20, "film_atoms_near_the_least": 9, "near_means_within_angstrom": 0.35}, "Cr–Li": {"least_angstrom": 3.6, "mean_angstrom": 4.57, "film_atoms": 20, "film_atoms_near_the_least": 2, "near_means_within_angstrom": 0.35}}, "in_the_top_angstrom_of_a_cell_of_the_bare_face": "3 O and 1 Al", "area_angstrom2": 124.7, "film_principal_strains": [0.0444, -0.0269], "angle_as_laid_between_film_shortest_in_plane_bond_and_face_shortest_repeat_degrees": 0.0, "k_mesh": [5, 1, 1], "electron_barrier_with_HSE06_edges_eV": 2.7, "ceramic_HSE06_gap_on_its_mesh_eV": 6.59, "barrier_range_over_the_middle_atoms_eV": 0.68, "barrier_definition": "The bulk's HSE06 conduction edge, lined up on the electrostatic potential at the slab's middle atoms, less the slab's r²SCAN+rVV10 Fermi level. The range is the span of those atoms' line-ups. That span is between single sites of a thin, relaxed slab, and isn't the mean's error. In 173 test designs the innermost atoms alone moved the mean by at most about 0.25 eV.", "bulk_HSE06_and_r2SCAN_edges_seconds_on_16_CPUs": 29, "crystals": ["LiAlO₂ is indexed in P41212, with a = 5.143 Å, c = 6.233 Å, as DFT relaxed it. It started from the Crystallography Open Database's entry 4002659, which PET-MAD relaxed first."], "structure_relaxed_by_PET_MAD": {"cell_angstrom": [[0.0, -5.143, 0.0], [24.242, 0.0, 0.0], [0.0, 0.0, 30.184]], "elements": ["O", "O", "O", "Al", "Al", "Al", "O", "O", "O", "O", "O", "O", "Al", "Al", "Al", "Al", "Al", "Al", "O", "O", "O", "O", "O", "O", "Al", "Al", "Al", "O", "O", "O", "Li", "Li", "Li", "O", "O", "O", "Li", "Li", "Li", "Li", "Li", "Li", "O", "O", "O", "Li", "Li", "Li", "O", "O", "O", "Al", "Al", "Al", "O", "O", "O", "O", "O", "O", "Al", "Al", "Al", "Al", "Al", "Al", "O", "O", "O", "O", "O", "O", "Al", "Al", "Al", "O", "O", "O", "Li", "Li", "Li", "O", "O", "O", "Li", "Li", "Li", "Li", "Li", "Li", "O", "O", "O", "Li", "Li", "Li", "O", "O", "O", "Al", "Al", "Al", "O", "O", "O", "O", "O", "O", "Al", "Al", "Al", "Al", "Al", "Al", "O", "O", "O", "O", "O", "O", "Al", "Al", "Al", "O", "O", "O", "Li", "Li", "Li", "O", "O", "O", "Li", "Li", "Li", "Li", "Li", "Li", "O", "O", "O", "Li", "Li", "Li", "Cr", "Cr", "Cr", "Cr", "Cr", "Cr", "Cr", "Cr", "Cr", "Cr", "Cr", "Cr", "Cr", "Cr", "Cr", "Cr", "Cr", "Cr", "Cr", "Cr", "Cr", "Cr", "Cr", "Cr", "Cr", "Cr", "Cr", "Cr", "Cr", "Cr", "Cr", "Cr", "Cr", "Cr", "Cr", "Cr", "Cr", "Cr", "Cr", "Cr", "Cr", "Cr", "Cr", "Cr", "Cr", "Cr", "Cr", "Cr", "Cr", "Cr", "Cr", "Cr", "Cr", "Cr", "Cr", "Cr", "Cr", "Cr", "Cr", "Cr", "Cr", "Cr", "Cr", "Cr", "Cr", "Cr", "Cr", "Cr", "Cr", "Cr", "Cr", "Cr", "Cr", "Cr", "Cr", "Cr", "Cr", "Cr", "Cr", "Cr"], "positions_angstrom": [[19.322, -1.446, 17.245], [2.849, -1.73, 17.151], [11.318, -1.231, 17.378], [17.617, -0.942, 16.872], [1.172, -1.104, 16.907], [9.532, -0.712, 16.818], [17.629, -4.329, 16.717], [1.285, -4.476, 16.788], [9.837, -4.141, 16.636], [21.946, -0.988, 16.498], [5.296, -0.454, 16.978], [13.959, -0.77, 16.531], [22.135, -4.345, 16.448], [6.077, -3.98, 16.539], [14.134, -4.125, 16.498], [20.497, -1.822, 15.94], [4.235, -1.568, 16.025], [12.488, -1.62, 16.024], [20.734, -3.528, 15.788], [4.864, -3.136, 15.6], [12.724, -3.326, 15.835], [16.981, -1.702, 15.455], [0.628, -1.838, 15.448], [8.946, -1.579, 15.443], [16.918, -3.461, 15.356], [0.674, -3.598, 15.362], [8.915, -3.34, 15.378], [23.308, -4.227, 15.112], [7.333, -4.102, 15.279], [15.292, -4.043, 15.146], [23.259, -1.045, 14.906], [7.551, -0.694, 14.535], [15.285, -0.908, 14.949], [19.908, -1.129, 14.442], [3.699, -0.939, 14.485], [11.854, -1.001, 14.509], [19.691, -4.266, 14.423], [3.586, -4.104, 14.444], [11.643, -4.141, 14.494], [18.139, -1.664, 13.854], [1.913, -1.64, 13.928], [10.139, -1.61, 13.833], [17.924, -3.697, 13.933], [1.752, -3.727, 13.972], [9.85, -3.597, 13.909], [22.5, -3.571, 13.456], [6.147, -3.358, 13.761], [14.432, -3.504, 13.486], [22.497, -1.538, 13.248], [6.342, -1.442, 13.292], [14.445, -1.472, 13.283], [20.885, -0.919, 12.98], [4.705, -0.854, 13.02], [12.821, -0.873, 13.021], [20.866, -4.315, 12.774], [4.716, -4.256, 12.793], [12.8, -4.275, 12.786], [17.131, -0.871, 12.419], [0.966, -0.882, 12.431], [8.988, -0.823, 12.499], [17.324, -4.26, 12.383], [1.173, -4.272, 12.398], [9.238, -4.217, 12.385], [23.721, -1.698, 11.982], [7.528, -1.679, 11.988], [15.638, -1.679, 11.99], [23.93, -3.449, 11.97], [7.757, -3.41, 11.954], [15.834, -3.432, 11.973], [20.147, -1.724, 11.617], [3.997, -1.714, 11.661], [12.059, -1.718, 11.677], [20.165, -3.472, 11.402], [4.003, -3.472, 11.402], [12.084, -3.472, 11.402], [18.542, -4.076, 11.124], [2.381, -4.076, 11.124], [10.462, -4.076, 11.124], [18.51, -0.959, 10.96], [2.348, -0.959, 10.96], [10.429, -0.959, 10.96], [23.15, -1.081, 10.438], [6.989, -1.081, 10.438], [15.07, -1.081, 10.438], [23.004, -4.16, 10.406], [6.842, -4.16, 10.406], [14.923, -4.16, 10.406], [21.342, -1.602, 9.969], [5.18, -1.602, 9.969], [13.261, -1.602, 9.969], [21.195, -3.651, 9.987], [5.033, -3.651, 9.987], [13.114, -3.651, 9.987], [17.758, -3.51, 9.478], [1.597, -3.51, 9.478], [9.677, -3.51, 9.478], [17.726, -1.52, 9.306], [1.565, -1.52, 9.306], [9.645, -1.52, 9.306], [24.193, -0.891, 9.026], [8.032, -0.891, 9.026], [16.112, -0.891, 9.026], [24.214, -4.273, 8.824], [8.052, -4.273, 8.824], [16.133, -4.273, 8.824], [20.401, -0.852, 8.418], [4.24, -0.852, 8.418], [12.321, -0.852, 8.418], [20.672, -4.228, 8.41], [4.511, -4.228, 8.41], [12.592, -4.228, 8.41], [18.903, -1.69, 7.976], [2.741, -1.69, 7.976], [10.822, -1.69, 7.976], [19.171, -3.438, 7.983], [3.009, -3.438, 7.983], [11.09, -3.438, 7.983], [23.491, -1.665, 7.586], [7.33, -1.665, 7.586], [15.41, -1.665, 7.586], [23.561, -3.447, 7.369], [7.399, -3.447, 7.369], [15.48, -3.447, 7.369], [21.937, -4.098, 7.212], [5.776, -4.098, 7.212], [13.856, -4.098, 7.212], [21.839, -0.898, 7.146], [5.678, -0.898, 7.146], [13.758, -0.898, 7.146], [18.218, -1.148, 6.477], [2.056, -1.148, 6.477], [10.137, -1.148, 6.477], [18.209, -4.483, 6.793], [2.047, -4.483, 6.793], [10.128, -4.483, 6.793], [17.665, -2.562, 5.5], [1.503, -2.562, 5.5], [9.584, -2.562, 5.5], [16.575, -3.87, 6.081], [0.414, -3.87, 6.081], [8.494, -3.87, 6.081], [16.433, -0.589, 6.254], [0.271, -0.589, 6.254], [8.352, -0.589, 6.254], [2.73, -0.794, 18.969], [0.113, -2.175, 18.968], [5.068, -4.461, 18.841], [9.983, -1.543, 18.989], [7.476, -2.892, 18.801], [12.154, 0.316, 18.827], [16.924, -1.846, 19.057], [14.745, -3.35, 18.908], [19.581, -0.109, 18.846], [22.13, -3.673, 18.928], [2.681, -3.188, 18.708], [0.183, 0.621, 18.667], [5.36, -1.81, 18.732], [9.696, -3.759, 18.634], [7.583, -0.287, 18.904], [12.276, -2.55, 18.822], [16.984, -4.134, 18.634], [14.718, -1.02, 18.566], [19.686, -2.883, 18.798], [22.274, -1.387, 18.522], [3.86, -2.598, 20.612], [1.431, -4.069, 20.628], [6.285, -1.071, 20.663], [11.146, -3.142, 20.724], [8.707, -4.661, 20.678], [13.511, -1.576, 20.628], [18.398, -3.574, 20.627], [15.937, 0.011, 20.691], [20.779, -2.04, 20.624], [23.233, -0.464, 20.683], [1.456, -1.489, 20.71], [23.226, -3.045, 20.764], [3.884, -0.009, 20.661], [8.709, -2.119, 20.757], [6.265, -3.636, 20.685], [11.129, -0.506, 20.71], [15.913, -2.587, 20.787], [13.523, -4.202, 20.686], [18.404, -0.961, 20.659], [20.814, -4.667, 20.653], [2.632, -0.782, 22.601], [0.208, -2.325, 22.601], [5.056, -4.382, 22.601], [9.904, -1.296, 22.601], [7.48, -2.839, 22.601], [12.329, 0.246, 22.601], [17.177, -1.811, 22.601], [14.753, -3.354, 22.601], [19.601, -0.268, 22.601], [22.026, -3.868, 22.601], [2.632, -3.354, 22.601], [0.208, 0.246, 22.601], [5.056, -1.811, 22.601], [9.904, -3.868, 22.601], [7.48, -0.268, 22.601], [12.329, -2.325, 22.601], [17.177, -4.382, 22.601], [14.753, -0.782, 22.601], [19.601, -2.839, 22.601], [22.025, -1.296, 22.601], [3.844, -2.582, 24.683], [1.42, -4.125, 24.683], [6.268, -1.039, 24.683], [11.116, -3.096, 24.683], [8.692, -4.639, 24.683], [13.541, -1.554, 24.683], [18.389, -3.611, 24.683], [15.965, -0.011, 24.683], [20.813, -2.068, 24.683], [23.238, -0.525, 24.683], [1.42, -1.554, 24.684], [23.238, -3.096, 24.684], [3.844, -0.011, 24.684], [8.692, -2.068, 24.684], [6.268, -3.611, 24.684], [11.116, -0.525, 24.684], [15.965, -2.582, 24.684], [13.541, -4.125, 24.684], [18.389, -1.039, 24.684], [20.813, -4.639, 24.684]]}, "structure_relaxed_by_DFT": {"cell_angstrom": [[0.0, -5.143, 0.0], [24.242, 0.0, 0.0], [0.0, 0.0, 30.184]], "elements": ["O", "O", "O", "Al", "Al", "Al", "O", "O", "O", "O", "O", "O", "Al", "Al", "Al", "Al", "Al", "Al", "O", "O", "O", "O", "O", "O", "Al", "Al", "Al", "O", "O", "O", "Li", "Li", "Li", "O", "O", "O", "Li", "Li", "Li", "Li", "Li", "Li", "O", "O", "O", "Li", "Li", "Li", "O", "O", "O", "Al", "Al", "Al", "O", "O", "O", "O", "O", "O", "Al", "Al", "Al", "Al", "Al", "Al", "O", "O", "O", "O", "O", "O", "Al", "Al", "Al", "O", "O", "O", "Li", "Li", "Li", "O", "O", "O", "Li", "Li", "Li", "Li", "Li", "Li", "O", "O", "O", "Li", "Li", "Li", "O", "O", "O", "Al", "Al", "Al", "O", "O", "O", "O", "O", "O", "Al", "Al", "Al", "Al", "Al", "Al", "O", "O", "O", "O", "O", "O", "Al", "Al", "Al", "O", "O", "O", "Li", "Li", "Li", "O", "O", "O", "Li", "Li", "Li", "Li", "Li", "Li", "O", "O", "O", "Li", "Li", "Li", "Cr", "Cr", "Cr", "Cr", "Cr", "Cr", "Cr", "Cr", "Cr", "Cr", "Cr", "Cr", "Cr", "Cr", "Cr", "Cr", "Cr", "Cr", "Cr", "Cr", "Cr", "Cr", "Cr", "Cr", "Cr", "Cr", "Cr", "Cr", "Cr", "Cr", "Cr", "Cr", "Cr", "Cr", "Cr", "Cr", "Cr", "Cr", "Cr", "Cr", "Cr", "Cr", "Cr", "Cr", "Cr", "Cr", "Cr", "Cr", "Cr", "Cr", "Cr", "Cr", "Cr", "Cr", "Cr", "Cr", "Cr", "Cr", "Cr", "Cr", "Cr", "Cr", "Cr", "Cr", "Cr", "Cr", "Cr", "Cr", "Cr", "Cr", "Cr", "Cr", "Cr", "Cr", "Cr", "Cr", "Cr", "Cr", "Cr", "Cr"], "positions_angstrom": [[19.278, -1.479, 17.178], [2.866, -1.736, 17.153], [11.305, -1.31, 17.368], [17.603, -0.92, 16.788], [1.221, -1.074, 16.828], [9.564, -0.734, 16.806], [17.65, -4.312, 16.665], [1.311, -4.444, 16.748], [9.881, -4.159, 16.622], [21.909, -0.959, 16.442], [5.283, -0.474, 17.021], [13.924, -0.761, 16.507], [22.139, -4.324, 16.388], [6.129, -4.01, 16.551], [14.11, -4.114, 16.441], [20.47, -1.805, 15.888], [4.251, -1.576, 16.02], [12.461, -1.62, 15.985], [20.751, -3.499, 15.734], [4.904, -3.14, 15.619], [12.731, -3.307, 15.756], [16.947, -1.704, 15.404], [0.646, -1.825, 15.395], [8.973, -1.613, 15.44], [16.919, -3.462, 15.314], [0.697, -3.584, 15.321], [8.947, -3.372, 15.365], [23.336, -4.221, 15.076], [7.358, -4.133, 15.257], [15.3, -4.06, 15.115], [23.26, -1.036, 14.883], [7.567, -0.725, 14.534], [15.261, -0.905, 14.919], [19.874, -1.11, 14.402], [3.71, -0.941, 14.489], [11.828, -0.984, 14.484], [19.689, -4.258, 14.4], [3.611, -4.102, 14.454], [11.641, -4.14, 14.462], [18.127, -1.667, 13.818], [1.936, -1.644, 13.894], [10.134, -1.623, 13.814], [17.935, -3.687, 13.901], [1.786, -3.723, 13.946], [9.865, -3.602, 13.885], [22.499, -3.561, 13.443], [6.162, -3.368, 13.768], [14.422, -3.502, 13.477], [22.489, -1.539, 13.24], [6.344, -1.451, 13.292], [14.432, -1.48, 13.274], [20.881, -0.911, 12.96], [4.713, -0.853, 13.017], [12.813, -0.871, 13.006], [20.876, -4.308, 12.767], [4.722, -4.253, 12.795], [12.806, -4.274, 12.777], [17.128, -0.874, 12.4], [0.97, -0.885, 12.418], [8.988, -0.83, 12.49], [17.317, -4.263, 12.368], [1.175, -4.275, 12.39], [9.234, -4.223, 12.375], [23.72, -1.698, 11.98], [7.525, -1.686, 11.986], [15.632, -1.683, 11.987], [23.929, -3.452, 11.971], [7.749, -3.419, 11.951], [15.824, -3.437, 11.969], [20.147, -1.72, 11.599], [3.999, -1.712, 11.658], [12.055, -1.716, 11.662], [20.165, -3.472, 11.402], [4.003, -3.472, 11.402], [12.084, -3.472, 11.402], [18.542, -4.076, 11.124], [2.381, -4.076, 11.124], [10.462, -4.076, 11.124], [18.51, -0.959, 10.96], [2.348, -0.959, 10.96], [10.429, -0.959, 10.96], [23.15, -1.081, 10.438], [6.989, -1.081, 10.438], [15.07, -1.081, 10.438], [23.004, -4.16, 10.406], [6.842, -4.16, 10.406], [14.923, -4.16, 10.406], [21.342, -1.602, 9.969], [5.18, -1.602, 9.969], [13.261, -1.602, 9.969], [21.195, -3.651, 9.987], [5.033, -3.651, 9.987], [13.114, -3.651, 9.987], [17.758, -3.51, 9.478], [1.597, -3.51, 9.478], [9.677, -3.51, 9.478], [17.726, -1.52, 9.306], [1.565, -1.52, 9.306], [9.645, -1.52, 9.306], [24.193, -0.891, 9.026], [8.032, -0.891, 9.026], [16.112, -0.891, 9.026], [24.214, -4.273, 8.824], [8.052, -4.273, 8.824], [16.133, -4.273, 8.824], [20.401, -0.852, 8.418], [4.24, -0.852, 8.418], [12.321, -0.852, 8.418], [20.672, -4.228, 8.41], [4.511, -4.228, 8.41], [12.592, -4.228, 8.41], [18.903, -1.69, 7.976], [2.741, -1.69, 7.976], [10.822, -1.69, 7.976], [19.171, -3.438, 7.983], [3.009, -3.438, 7.983], [11.09, -3.438, 7.983], [23.491, -1.665, 7.586], [7.33, -1.665, 7.586], [15.41, -1.665, 7.586], [23.561, -3.447, 7.369], [7.399, -3.447, 7.369], [15.48, -3.447, 7.369], [21.937, -4.098, 7.212], [5.776, -4.098, 7.212], [13.856, -4.098, 7.212], [21.839, -0.898, 7.146], [5.678, -0.898, 7.146], [13.758, -0.898, 7.146], [18.218, -1.148, 6.477], [2.056, -1.148, 6.477], [10.137, -1.148, 6.477], [18.209, -4.483, 6.793], [2.047, -4.483, 6.793], [10.128, -4.483, 6.793], [17.665, -2.562, 5.5], [1.503, -2.562, 5.5], [9.584, -2.562, 5.5], [16.575, -3.87, 6.081], [0.414, -3.87, 6.081], [8.494, -3.87, 6.081], [16.433, -0.589, 6.254], [0.271, -0.589, 6.254], [8.352, -0.589, 6.254], [2.671, -0.72, 18.995], [0.181, -2.147, 19.005], [5.074, -4.433, 18.88], [9.97, -1.368, 19.102], [7.518, -2.916, 18.846], [12.243, 0.179, 18.876], [17.095, -1.769, 19.112], [14.735, -3.424, 18.952], [19.542, -0.212, 18.869], [22.056, -3.775, 18.975], [2.689, -3.272, 18.648], [0.231, 0.457, 18.679], [5.279, -1.88, 18.745], [9.86, -3.861, 18.679], [7.618, -0.326, 18.872], [12.36, -2.476, 18.836], [17.123, -4.256, 18.636], [14.746, -0.888, 18.487], [19.64, -2.81, 18.771], [22.131, -1.232, 18.5], [3.892, -2.594, 20.897], [1.44, -4.085, 20.918], [6.305, -1.066, 20.937], [11.142, -3.145, 20.952], [8.721, -4.666, 20.958], [13.556, -1.575, 20.904], [18.393, -3.598, 20.925], [15.946, 0.006, 20.959], [20.825, -2.027, 20.908], [23.232, -0.46, 20.943], [1.442, -1.511, 20.969], [23.246, -3.044, 20.969], [3.875, 0.0, 20.952], [8.723, -2.12, 20.982], [6.296, -3.634, 20.933], [11.14, -0.546, 21.003], [15.95, -2.591, 20.987], [13.536, -4.157, 20.946], [18.398, -1.006, 20.977], [20.81, -4.61, 20.933], [2.646, -0.779, 23.029], [0.222, -2.322, 23.029], [5.07, -4.379, 23.029], [9.918, -1.294, 23.029], [7.494, -2.836, 23.029], [12.343, 0.249, 23.029], [17.191, -1.808, 23.029], [14.767, -3.351, 23.029], [19.615, -0.265, 23.029], [22.04, -3.865, 23.029], [2.646, -3.351, 23.029], [0.222, 0.249, 23.029], [5.07, -1.808, 23.029], [9.918, -3.865, 23.029], [7.494, -0.265, 23.029], [12.343, -2.322, 23.029], [17.191, -4.379, 23.029], [14.767, -0.779, 23.029], [19.615, -2.836, 23.029], [22.04, -1.294, 23.029], [3.858, -2.579, 25.112], [1.434, -4.122, 25.112], [6.282, -1.036, 25.112], [11.131, -3.093, 25.112], [8.706, -4.636, 25.112], [13.555, -1.551, 25.112], [18.403, -3.608, 25.112], [15.979, -0.008, 25.112], [20.828, -2.065, 25.112], [23.252, -0.522, 25.112], [1.434, -1.551, 25.112], [23.252, -3.094, 25.112], [3.858, -0.008, 25.112], [8.706, -2.065, 25.112], [6.282, -3.608, 25.112], [11.131, -0.522, 25.112], [15.979, -2.579, 25.112], [13.555, -4.122, 25.112], [18.403, -1.036, 25.112], [20.827, -4.636, 25.112]]}, "run_times": ["search of a film's placings with PET-MAD (224 atoms): 486 s on 16 vCPUs (AMD EPYC).", "r²SCAN+rVV10 relaxation of a slab in our DFT code (224 atoms): 837 s on 60 vCPUs (AMD EPYC).", "r²SCAN+rVV10 relaxation of a slab in our DFT code, 5 runs (80 to 144 atoms): 132 to 1,041 s each on 16 vCPUs (AMD EPYC, Intel Xeon).", "r²SCAN+rVV10 levels of a slab in our DFT code (224 atoms): 152 s on 60 vCPUs (Intel Xeon)."]}